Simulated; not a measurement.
{"formula": "VIr3", "space_group": "Pm-3m", "property": "vacancy", "of": {"defect": "Ir vacancy", "charge": 0}, "method": {"name": "r²SCAN supercell, relaxed in a fixed cell", "program": "dft", "known_error": "In 25 pure metals the vacancy's energy was 0.3 eV from the measured one on average and up to 1.1 eV off; no alloy or metallic compound was checked, and of magnetic compounds only two oxides, whose O vacancies were 0.3 and 0.9 eV too high."}, "notes": ["It is in a supercell of 48 atoms that repeats every 9.3 Å.", "In the compound the chemical potential of Ir is at most its element's, and wherever it is lower, the vacancy costs less by as much.", "The values leave out spin–orbit coupling.", "The remaining notes are on the crystal's structure and ground state.", "A real form can lie above another if it is made at high pressure or temperature. DFT can also misrank two forms, as r²SCAN puts rutile above anatase, and hcp Co above bcc."], "caution": "The crystal's structure or ground state is in some doubt; see the notes after the results.", "values": {"formation_energy_with_its_atom_put_in_its_element_eV": 3.07, "the_same_with_no_atom_moved_eV": 3.16, "element_as": "fcc Ir (space group Fm-3m)", "change_of_net_moment_muB": 0.0}, "structure": {"cell": {"a": 3.81}, "sites": [["V", "1a", 0, 0, 0], ["Ir", "3c", 0, 0.5, 0.5]], "relaxed_in": "r²SCAN", "starting_structure": "a measured one from the Crystallography Open Database"}, "ground_state": {"method": "r²SCAN", "program": "dft", "energy_above_hull_meV_per_atom": 19, "magnetic_order": "none"}, "notes_on_the_results": {"notes": ["Relaxing moves the nearest atoms: 4 V by 0.05 Å inwards on average; 8 Ir by 0.01 Å inwards on average.", "A learned potential (PET-OMat) gave DFT its first guess, and found no other low minimum by pushing the atoms around this vacancy.", "The remaining notes are on the crystal's structure and ground state.", "The crystal lies 19 meV per atom above another structure of this formula, one from the Materials Project in space group P6_3/mmc."]}, "run_times": {"this_property": ["The learned potential PET-OMat, relaxations of a supercell with a vacancy (47 atoms, 1 defect position): 20 s on 16 vCPUs (AMD EPYC).", "r²SCAN relaxation in a fixed cell, 2 runs (3×3×3 k-mesh, 4 steps): 30 s (47 atoms) and 35 s (48 atoms) on 16 vCPUs (AMD EPYC).", "r²SCAN single point, 5 runs: from 20 s (4 atoms, 2,880 k-points) to 3.1 min (47 atoms, 240 k-points) on 16 vCPUs (AMD EPYC), summing to 6.5 min.", "r²SCAN single point (4 atoms, 324 k-points): 7 s on 4 vCPUs (AMD EPYC).", "Together these used 2.1 vCPU-hours.", "Its runs, timed or not, include those on the perfect crystal, but not any shared ones behind its element's energy."]}}